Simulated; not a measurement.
{"formula": "PdAu6Zn5", "space_group": "Cmmm", "property": "relaxed structure and formation energy", "method": {"name": "r²SCAN", "program": "dft", "known_error": "On alloys and other crystals with few anions or none in our tests, it missed measured formation enthalpies by 0.05 eV per atom and volumes by 1.5% on average. Its competing phases and elements may have used any of our builds. Put on one zero, their energies agreed within 0.13 meV per atom in nine of ten, but about one magnetic run in fifty ended in another state."}, "notes": ["A learned potential took the relaxation's first steps, and DFT finished it. No distortion of lower symmetry was looked for, except any that an order of spins or orbitals brings, so the crystal may be unstable against one.", "The values with spin–orbit coupling rest on a further run, with no atom moved. All the others leave it out.", "The hull is built from a list of measured and predicted phases of these elements, in the same method. Most of those were relaxed by a learned potential and then loosely by DFT, which in a few left the potential's cell as it was.", "In our tests the cohesive energies of 22 transition metals missed by 0.4 eV per atom on average, and a compound carries its elements' errors in proportion.", "The states at the Fermi level are averaged over about 0.1 eV.", "A label such as Au1 counts that element's sites, in the structure's order.", "The formation energy is relative to fcc Pd (ferromagnetic in r²SCAN, unlike the real metal; the moments lower that metal by about 10 meV per Pd atom), fcc Au and hcp Zn.", "Our list of phases has no other structure of this formula, so none was compared."], "structure": {"cell": {"a": 4.179, "b": 12.86, "c": 7.055}, "sites": [["Pd", "2a", 0, 0, 0], ["Au", "4l", 0, 0.5, 0.2819], ["Au", "8n", 0, 0.1718, 0.2418], ["Zn", "2d", 0, 0, 0.5], ["Zn", "4i", 0, 0.356, 0], ["Zn", "4j", 0, 0.325, 0.5]], "relaxed_in": "r²SCAN", "before_relaxation": {"source": "a calculated one from the Alexandria database", "space_group": "P2/m", "cell": {"a": 4.22, "b": 7.229, "c": 6.74, "beta": 106.98}, "sites": [["Pd", "1a", 0, 0, 0], ["Au", "2j", 0.5, 0.281, 0], ["Au", "4o", 0.1734, 0.243, 0.3415], ["Zn", "1b", 0, 0.5, 0], ["Zn", "2m", 0.352, 0, 0.708], ["Zn", "2n", 0.3219, 0.5, 0.6495]]}}, "values": {"formation_energy_eV_per_atom": -0.242, "energy_above_hull_meV_per_atom": 24, "cohesive_energy_eV_per_atom": 2.91, "band_gap_eV": 0.0, "states_at_fermi_level_per_eV_per_atom": 0.29, "unenhanced_sommerfeld_coefficient_mJ_per_K2_per_mol_of_atoms": 0.67, "density_g_per_cm3": 14.15, "volume_Å3_per_atom": 15.8, "magnetic_order": "none", "formation_energy_with_spin_orbit_eV_per_atom": -0.25, "band_gap_with_spin_orbit_eV": 0.0, "states_at_fermi_level_with_spin_orbit_per_eV_per_atom": 0.29, "dimensions_of_bonding": 3, "is_polar": false, "nearest_neighbours_Å": {"Au–Zn": 2.59, "Pd–Au": 2.79}, "neighbours": {"Pd": "8 Au (4 at 2.79 and 4 at 2.88 Å) and 4 Zn at 2.79 Å [cuboctahedron]", "Au1": "6 Zn (2 at 2.59, 2 at 2.72 and 2 at 2.73 Å), 2 Pd at 2.88 Å and 5 Au (4 at 3.05 and 1 at 3.08 Å)", "Au2": "7 Zn at 2.68 to 2.92 Å, 1 Pd at 2.79 Å and 4 Au (2 at 2.90 and 2 at 3.05 Å)", "Zn1": "8 Au (4 at 2.59 and 4 at 2.86 Å) and 4 Zn at 3.07 Å", "Zn2": "8 Au (6 at 2.72 and 2 at 2.92 Å) and 2 Pd at 2.79 Å", "Zn3": "8 Au (2 at 2.68, 2 at 2.73 and 4 at 2.77 Å) and 4 Zn (2 at 2.84 and 2 at 3.07 Å) [cuboctahedron]"}, "lowest_mixture_of_other_formulas": [{"formula": "Au5Zn3", "space_group": "Ibam", "share_of_atoms": 0.667, "formation_energy_eV_per_atom": -0.192, "structure_is_from": "the Materials Project"}, {"formula": "PdZn", "space_group": "P4/mmm", "share_of_atoms": 0.167, "formation_energy_eV_per_atom": -0.596, "structure_is_from": "the Materials Project"}, {"formula": "AuZn", "space_group": "P2_13", "share_of_atoms": 0.167, "formation_energy_eV_per_atom": -0.232, "structure_is_by_analogy": true}], "energy_above_that_mixture_meV_per_atom": 24}, "notes_on_the_results": {"notes": ["The crystal's relaxation began in space group P2/m with 12 atoms in the primitive cell, and ended within 0.03 Å of the higher symmetry of space group Cmmm.", "The AuZn in the mixture lies 10 meV per atom below a measured form, which is in space group Pm-3m (COD 1510322).", "No lower state came from starting with parallel spins."]}, "run_times": {"relaxation_and_ground_state": ["The learned potential PET-MAD, first guess at the structure, which DFT may not use (12 atoms): 11 s on 4 vCPUs (AMD EPYC).", "r²SCAN single point, 4 runs (12 atoms): from 14 s (162 k-points, light settings) to 24 s (162 k-points, spin-polarised, light settings) on 4 vCPUs, summing to 70 s.", "r²SCAN single point (12 atoms, 480 k-points): 12 s on 16 vCPUs (AMD EPYC).", "r²SCAN relaxation, 2 runs (12 atoms): 20 s (480 k-points, 5 steps) and 25 s (216 k-points, 8 steps) on 16 vCPUs.", "r²SCAN single point with band energies (12 atoms, 240 k-points, bands at 208 k-points): 22 s on 16 vCPUs (Intel Xeon).", "r²SCAN single point with density of states (12 atoms, 96 k-points, 768-point k-mesh for the density of states): 13 s on 16 vCPUs (AMD EPYC).", "r²SCAN+SOC single point with density of states (12 atoms, 96 k-points, 768-point k-mesh for the density of states): 29 s on 16 vCPUs (AMD EPYC).", "Together these used 38 vCPU-minutes."]}}